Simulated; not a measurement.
{"formula": "CrRu5Si4", "space_group": "P4/mmm", "property": "band gap", "method": {"name": "HSE06, without phonons or spin–orbit coupling", "program": "dft", "known_error": "In our tests HSE06 closed several narrow gaps, of up to 0.3 eV, and an optical one of 0.75 eV. A zero can also be false where the real crystal has a lower symmetry."}, "notes": ["The remaining notes are on the crystal's structure and ground state.", "r²SCAN puts the magnetic metals Cr, Fe and Co too low in energy beside many of their compounds, so one that has been made can seem unstable, most of all where that element is among its competing phases.", "r²SCAN can give a metal moments that are too large, or that the real one lacks, and can choose the wrong order."], "values": {"band_gap_eV": 0.0}, "structure": {"cell": {"a": 2.905, "c": 14.9}, "sites": [["Cr", "1a", 0, 0, 0], ["Ru", "1d", 0.5, 0.5, 0.5], ["Ru", "2h", 0.5, 0.5, 0.1131], ["Ru", "2h", 0.5, 0.5, 0.3056], ["Si", "2g", 0, 0, 0.2025], ["Si", "2g", 0, 0, 0.4013]], "relaxed_in": "r²SCAN", "starting_structure": "a calculated one from the Alexandria database"}, "ground_state": {"method": "r²SCAN", "program": "dft", "energy_above_hull_meV_per_atom": 58, "band_gap_eV": 0.0, "magnetic_order": "antiferromagnetic"}, "run_times": {"this_property": ["HSE06 single point with band energies (20 atoms, 81 k-points, bands at 8 k-points, spin-polarised): 88 s on 16 vCPUs (AMD EPYC).", "HSE06 single point (20 atoms, 81 k-points, spin-polarised): 58 s on 16 vCPUs (AMD EPYC).", "Together these used 39 vCPU-minutes."]}}